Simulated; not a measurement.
{"formula": "YAg2Ga2", "space_group": "I4/mmm", "property": "plasma frequency and Fermi velocity", "method": {"name": "r²SCAN", "program": "The DFT code and BoltzTraP2 26.3.1", "known_error": "In our tests on 28 metals, its plasma frequencies missed the measured ones by 13% in the median and were mostly too high, most of all in the magnets Fe and FeSn, at 1.7 and 2.6 times the measured."}, "notes": ["BoltzTraP2 interpolated the bands from 187 irreducible k-points. The sums over the Fermi surface are at 300 K, without spin–orbit coupling. The plasma frequency is Drude's, unscreened. All electrons are taken to have one mean free path λ, which isn't calculated. Correlations that make electrons heavier are left out."], "structure": {"cell": {"a": 4.258, "c": 10.782}, "sites": [["Y", "2a", 0, 0, 0], ["Ag", "4d", 0, 0.5, 0.25], ["Ga", "4e", 0, 0, 0.389]], "relaxed_in": "r²SCAN", "starting_structure": "a calculated one from the Open Quantum Materials Database"}, "values": {"plasma_frequency_eV": 5.89, "rms_fermi_velocity_1e5_m_per_s": 7.53, "resistivity_times_mean_free_path_1e-16_ohm_m2": 11.6, "lowest_plasma_frequency_eV": 5.44, "highest_plasma_frequency_eV": 6.71, "resistivity_times_mean_free_path_along_best_axis_1e-16_ohm_m2": 9.08, "resistivity_times_mean_free_path_along_worst_axis_1e-16_ohm_m2": 13.5}, "ground_state": {"method": "r²SCAN", "program": "dft", "energy_above_hull_meV_per_atom": 67, "magnetic_order": "none"}, "notes_on_the_results": {"notes": ["The plasma frequency is 5.44 eV in the ab plane and 6.71 along c, with a root mean square of 5.89. On their own k-mesh, these sums have 0.46 states per eV and atom at the Fermi level.", "The resistivity times λ is 13.5 × 10⁻¹⁶ Ω m² in the ab plane and 9.08 along c, with a harmonic mean of 11.6."]}, "run_times": {"this_property": ["r²SCAN single point with band energies, 3 runs (5 atoms, 512 k-points): from 8 s (bands at 89 k-points) to 16 s (bands at 320 k-points) on 4 vCPUs (AMD EPYC), summing to 34 s.", "BoltzTraP2, band interpolation and Boltzmann transport, 2 runs (5 atoms, 5 bands): 12 s (89 irreducible k-points) and 12 s (187 irreducible k-points) on 4 vCPUs (AMD EPYC).", "Together these used 3.9 vCPU-minutes."]}}